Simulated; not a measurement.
{"step": "Ru(Me-amd)2(CO)* → Ru(Me-amd)2* + CO*", "abbreviations": {"Me-amd": "N,N'-dimethylacetamidinate, C4H9N2"}, "face": "RuAl(100)", "about": "Part of a network of reactions for the thermal atomic layer deposition of RuAl on itself. The slab was cut from the crystal at rev-vdW-DF2's lattice (a = 2.993 Å), and is 8.8 Å thick, with its lowest 57% of atoms held and Al outermost. In rev-vdW-DF2 it had the lowest surface energy of 8 endings of 5 low-index faces that aren't polar, each in its smallest cell, at chemical potentials midway between those of the film's equilibria with its two neighbouring solids. In rev-vdW-DF2's tests of this slab with Cl, CO and an adatom, a finer k-mesh than the energies' moved an energy of adsorption by up to 0.02 eV (0.9%), a wider cell (where the site was the same) by 0.02 eV (0.9%), and more held layers by 0.02 eV (1.2%), where the percentages are of those energies' mean size.", "method": "Plane-wave PAW DFT in our DFT code. rev-vdW-DF2 made the structures and vibrations, from starts that learned potentials proposed, and r²SCAN+rVV10, optB88-vdW and RPBE are single points on those structures. optB88-vdW is close kin to rev-vdW-DF2, so their agreement shows little, and RPBE has no dispersion, so it binds large fragments too weakly. A star marks what is adsorbed. Each fragment is alone in its cell on a clean face, where a film that grows is crowded and rough. Energies are electronic, with no zero-point energy unless they say so. The slab is Al72Ru54, with its lowest 72 atoms held, in a cell of 1.61 nm² by 27.5 Å, with a dipole correction. Its k-mesh is 2×2 shifted for structures and 3×3 for energies, which are extrapolated from a Gaussian smearing of 0.2 eV. Each energy had a search for lower electronic states. rev-vdW-DF2's also tested for a magnet, and the other methods have spin only where it found one. Wavenumbers are with the slab held still, so by the reduced mass the stretch of a bond to one of its atoms is too low, by up to about half where that atom is much the lighter. Reactants and products are each at their lowest found, and apart, from runs that aren't among those timed here. Atoms count as bonded within 1.22 times the sum of their covalent radii plus 0.1 Å, and hollows of different stacking aren't told apart.", "search": "The learned potential PET-MAD began 18 scans and 40 guesses with the bonds half made, and refined the lowest, which it also tried at 24 other places. Another learned potential climbed from 32 copies of the lowest tops. DFT tried 3 of the lowest paths, and a lower one may exist. Moves between sites and conformers are taken to be faster than the step. One calculator jumped between all these structures, which is the likely cause of any warning on its trajectory's energy.", "known_errors": ["Against 15 barriers of small molecules on Ru, Rh, Ir and NiAl, derived from measurements (three are those of functionals that match molecular beams, one of them RPBE), the mean absolute error was 0.41 eV (46% of the mean size) in rev-vdW-DF2, 0.50 (55%) in r²SCAN+rVV10, 0.35 (39%) in optB88-vdW and 0.16 (18%) in RPBE. On average rev-vdW-DF2 put the 7 from the gas 0.56 eV (77%) too low, the 5 splittings on the surface 0.29 eV (31%) too low and the 3 recombinations 0.28 eV (22%) too high. In rev-vdW-DF2, 29 differences between them of over 0.2 eV (0.87 on average) were 58% off, and 86% had the right sign. So rev-vdW-DF2 missed our pass mark (0.2 eV and 25%, with differences under 50% off and 85% right in sign). RPBE met it. Trends between faces are barely tested. No measured case had a halogen, a precursor or a large ligand, or was on Mo or a silicide.", "In all 26 whole reactions that were checked against tabulated enthalpies (of metal halides, carbonyls and RuO₄), all four methods put the way from the gaseous precursor to the film too far uphill, by a mean 1.6 to 1.9 eV a molecule (47% to 57% of the mean size). Their spread doesn't show this error, and how it's shared among the steps is unknown.", "A random 162 steps were searched again on PET-MAD alone, about three times as hard and from another seed. In rev-vdW-DF2 its top was over 0.1 eV lower (about 14% of a typical barrier) in 24, and that much higher in 11. Only 10 of the lower ones were converged saddles that lead to the products, and those were at most 0.5 eV lower.", "As a test of the program alone, VASP made r²SCAN+rVV10 single points on the same structures for 1099 steps of smaller fragments without spin. Its barriers differed from our DFT code's by a mean 0.004 eV (0.6% of their mean size), and by at most 0.03."], "outcome": "The top is a saddle that was converged on DFT's forces, with a negative curvature along its mode. DFT relaxations from its two sides gave the structures before and after it. Those could stop at 0.05 eV/Å, so either may be a shelf and no true minimum.", "top_above_the_reactants_eV": {"rev-vdW-DF2": 1.79, "r²SCAN+rVV10": 2.06, "optB88-vdW": 1.72, "RPBE": 1.8, "range": "0.34 eV, 18% of their mean size (0.34 eV without RPBE)"}, "reaction_energy_eV": {"rev-vdW-DF2": 1.56, "r²SCAN+rVV10": 1.71, "optB88-vdW": 1.61, "RPBE": 1.45, "range": "0.26 eV, 16% of their mean size (0.15 eV without RPBE)", "signs": "agree"}, "rates": {"about": "By transition-state theory, at kT/h over the highest in free energy of the top and the two sides, with no tunnelling, diffusion or count of equivalent paths. Where two fragments meet, a constant is per site, and is to be multiplied by both coverages. The adsorbate's atoms vibrate harmonically on a rigid slab, with imaginary modes and those under 50 cm⁻¹ raised to that, which understates the entropy of what is loosely bound.", "°C": [200, 300, 400], "forward": {"rev-vdW-DF2_zero_point_change_to_the_top_eV": -0.1, "rev-vdW-DF2_prefactor_over_the_top_at_300_°C_per_s": "1.4e+13", "log10_rate_constant_per_s": {"rev-vdW-DF2": [-5.0, -1.8, 0.5], "r²SCAN+rVV10": [-7.9, -4.1, -1.5], "optB88-vdW": [-4.3, -1.1, 1.1], "RPBE": [-5.0, -1.8, 0.5], "range": [3.6, 3.0, 2.6], "range_without_RPBE": [3.6, 3.0, 2.6]}}, "backward": {"rev-vdW-DF2_zero_point_change_to_the_top_eV": -0.02, "rev-vdW-DF2_prefactor_over_the_top_at_300_°C_per_s": "1.4e+12", "log10_rate_constant_per_s": {"rev-vdW-DF2": [9.9, 10.3, 10.6], "r²SCAN+rVV10": [8.6, 9.2, 9.7], "optB88-vdW": [11.2, 11.4, 11.5], "RPBE": [8.6, 9.2, 9.7], "range": [2.6, 2.2, 1.8], "range_without_RPBE": [2.6, 2.2, 1.8]}}}, "in_rev-vdW-DF2": {"apart": {"Ru(Me-amd)2(CO)*": "Ru to 4 Al; N to 1 Al (×4)", "Ru(Me-amd)2*": "Ru to 4 Al; N to 1 Al (×4)", "CO*": "C to 1 Al"}, "along_the_path": {"before": {"eV_against_the_top_on_the_structures_mesh": -1.74, "parting_Ru1–C32_Å": 1.83, "bonded": "Ru to 4 Al; N to 1 Al (×4)"}, "top": {"eV_against_the_top_on_the_structures_mesh": 0.0, "parting_Ru1–C32_Å": 3.31, "bonded": "Ru to 4 Al and 1 Ru; N to 1 Al (×4); C to 1 Al"}, "after": {"eV_against_the_top_on_the_structures_mesh": -0.07, "parting_Ru1–C32_Å": 4.13, "bonded": "Ru to 4 Al and 1 Ru; N to 1 Al (×4); C to 1 Al"}}, "at_the_top": {"bonds_to_the_slab_Å": {"Ru1–Al(s)": [2.42, 2.47, 3.0, 3.02], "Ru1–Ru(s)": [3.06], "N6–Al(s)": [1.99], "N12–Al(s)": [2.03], "N21–Al(s)": [1.95], "N27–Al(s)": [1.95], "C32–Al(s)": [2.11]}, "own_bonds_Å": {"C2–N6": 1.47, "N6–C7": 1.33, "C7–C8": 1.51, "Ru1–N12": 2.19, "C7–N12": 1.38, "N12–C13": 1.47, "Ru1–N21": 2.17, "C17–N21": 1.47, "Ru1–C22": 2.09, "N21–C22": 1.43, "C22–C23": 1.51, "C22–N27": 1.4, "N27–C28": 1.46, "C32–O33": 1.17}, "bader_charge_e": -3.3, "bader_charges_e": {"Ru1": -0.45, "C2": 0.32, "N6": -1.33, "C7": 0.94, "C8": 0.01, "N12": -1.27, "C13": 0.3, "C17": 0.32, "N21": -1.27, "C22": 0.63, "C23": 0.03, "N27": -1.28, "C28": 0.32, "C32": 0.55, "O33": -1.14}, "work_function_eV": {"clean": 3.39, "with_it": 2.93}, "d_band_centre_of_the_bonded_atoms_when_clean_eV": -1.23, "largest_move_of_a_slab_atom_Å": 0.24, "wavenumbers_cm-1": "67i 46 74 81 94 104 113 115 119 135 151 168 172 182 191 202 207 222 226 228 238 242 249 263 271 276 289 319 343 367 383 407 424 441 469 529 535 547 595 620 757 800 923 957 989 995 1008 1014 1068 1074 1075 1083 1086 1097 1097 1105 1134 1138 1243 1268 1302 1346 1352 1371 1385 1392 1395 1405 1410 1419 1421 1425 1427 1434 1436 1444 1448 1457 1463 1483 1825 2868 2884 2893 2897 2910 2917 2924 2933 2955 2967 2969 2970 2978 2982 3014 3021 3053 3063", "structure_Å": "Ru1 0.00 0.00 1.76; C2 -4.05 -2.68 2.93; H3 -4.71 -2.28 3.72; H4 -3.30 -3.34 3.40; H5 -4.66 -3.31 2.26; N6 -3.45 -1.60 2.14; C7 -2.69 -0.73 2.79; C8 -2.53 -0.82 4.29; H9 -3.45 -0.51 4.81; H10 -2.32 -1.86 4.59; H11 -1.69 -0.20 4.63; N12 -2.13 0.35 2.12; C13 -2.31 1.62 2.84; H14 -1.79 1.65 3.81; H15 -3.38 1.81 3.02; H16 -1.91 2.43 2.21; C17 2.84 -0.64 2.86; H18 2.19 -1.18 3.57; H19 3.68 -0.18 3.41; H20 3.25 -1.40 2.18; N21 2.12 0.36 2.06; C22 1.30 1.27 2.80; C23 1.43 1.31 4.30; H24 0.57 1.81 4.76; H25 2.34 1.87 4.61; H26 1.50 0.31 4.73; N27 0.87 2.43 2.14; C28 0.53 3.58 2.98; H29 1.38 3.90 3.60; H30 -0.33 3.40 3.65; H31 0.27 4.42 2.32; C32 -0.88 -3.17 2.05; O33 -0.65 -3.41 3.17; Ru(s) 0.44 0.48 -1.23; Al(s) 2.52 0.48 0.16; Al(s) -1.79 0.50 0.13; Al(s) 0.48 -1.70 0.10; Al(s) 0.50 2.53 0.23; Al(s) -3.70 -1.59 0.17; Al(s) -1.59 -3.66 0.12"}}, "notes": ["Whatever has over nine atoms other than H is in a wider cell than the rest. Each energy is taken against its own cell's clean slab."], "run_times": ["a search for a fragment's poses with the learned potential PET-MAD (159 atoms): 2,907 s on 16 vCPUs (Intel Xeon).", "a search for a step's saddles with the learned potential PET-MAD (159 atoms): 4,068 s on 16 vCPUs (AMD EPYC).", "rev-vdW-DF2 search for a saddle and its ends in our DFT code, with the learned potential PET-MAD choosing the steps (159 atoms): 1,872 s on 16 vCPUs (AMD EPYC).", "rev-vdW-DF2 relaxation of a slab in our DFT code (126 atoms): 84 s on 16 vCPUs (AMD EPYC).", "rev-vdW-DF2 single point on a slab in our DFT code, with a search for lower electronic states, 3 runs (126 to 159 atoms): 52 to 509 s each on 16 vCPUs (AMD EPYC, Intel Xeon).", "r²SCAN+rVV10 single point on a slab in our DFT code, with a search for lower electronic states, 2 runs (126 to 159 atoms): 325 to 683 s each on 16 vCPUs (AMD EPYC, Intel Xeon).", "optB88-vdW single point on a slab in our DFT code, with a search for lower electronic states, 2 runs (126 to 159 atoms): 91 to 93 s each on 16 vCPUs (AMD EPYC).", "RPBE single point on a slab in our DFT code, with a search for lower electronic states, 2 runs (126 to 159 atoms): 62 to 63 s each on 16 vCPUs (AMD EPYC).", "searches for saddles and their ends with a learned potential, and not DFT (159 atoms): 29 s on one shared H100.", "rev-vdW-DF2 force constants of an adsorbate by finite differences in our DFT code, 6 runs (159 atoms): 825 to 2,530 s each on 16 vCPUs (AMD EPYC, Intel Xeon)."]}